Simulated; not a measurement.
{"subject": "Diffusion of one Ga adatom on Pt(100)", "series": ["Adatoms on Pt(100), in which the adatom changes", "Ga adatoms on metals' fcc (100) faces, in which the substrate's metal changes"], "substrate": "The cell has Pt₈₀ and one adatom, in 11.10 × 11.10 Å at 90°, and is 23.4 Å high. It was cut from the fcc crystal (a = 3.926 Å in r²SCAN+rVV10), with close-packed rows along x, and its lowest 32 atoms are held. The clean slab was relaxed in each semilocal method, also from one random shake, which found nothing lower by over 0.02 eV. No other reconstruction was tried, whatever the real face does.", "method": {"r²SCAN+rVV10": "Plane-wave PAW in the DFT code, with a cutoff of 570 eV (the middle of a smooth one), 3 × 3 k-points centred on Γ, Gaussian smearing of 0.15 eV extrapolated to zero, and a dipole correction. Sites and saddles were run without spin, unless a test of each found a lower magnetic state. Each site and saddle is converged to 0.03 eV/Å on DFT's own forces, and each saddle's DFT curvature along its path is negative or nearly zero, unless a doubt says otherwise. Forces had an SCF tolerance of 1e-6 eV an atom, which is looser than the default. Each energy had the default, and the program's search for lower electronic states.", "PBEsol": "Converged in the same way at its own lattice constant (-0.2%), with a cutoff of 420 eV. Its points began at r²SCAN+rVV10's, and it had no search of its own for other sites or paths.", "RPBE": "Converged in the same way at its own lattice constant (+1.7%), with a cutoff of 420 eV. Its points began at r²SCAN+rVV10's, and it had no search of its own for other sites or paths.", "search": "The learned potential PET-MAD-S v1.6.0, corrected to this case's 14 r²SCAN+rVV10 points, proposed the structures. From 5 unlike places it found 1 site and traced 1 path between sites, and 2 exchanges with one surface atom, of which DFT followed the lowest if it came within about 0.6 eV of the hops. Every energy here is DFT's, but which sites a saddle joins, and the stability of each point in other directions, rest on that corrected potential.", "left_out": "The energies have no zero-point or thermal part, and no spin–orbit coupling. The cell is neutral, and the surface has no defects but those named."}, "known_errors": ["Against 87 measured barriers on flat faces, mostly of metals, r²SCAN+rVV10's median error is 26% (0.08 eV), more often too high than too low, which misses our mark of 20%. Between cases that share an adatom or a substrate and differ by over 0.1 eV, it has the right order in 169 of 186 pairs, with a mean error of 47% of the mean difference. The measurements have errors too, and those of different laboratories sometimes differ severalfold. On the 67 that all three have, the median errors are 25% in r²SCAN+rVV10, 26% in PBEsol and 19% in RPBE.", "Against 26 measured adsorption energies of metal atoms, nearly all on metals, r²SCAN+rVV10's median error is 26% (0.53 eV; always guessing the measured median gives 15%), and it binds too strongly in 21. That misses our mark of 10%.", "A harder search from other starts, begun on another potential, was made for 24 random cases of this sort. It changed none of 31 barriers by over 0.03 eV, and 2 more had a value in only one of the searches. Rearranged structures are only met by chance, and it met one over 0.1 eV below the usual search's lowest in 1 of those cases. In one its lowest site was 1.6 eV (20%) higher.", "In 15 random cases on flat metals, two more layers with a finer k-mesh and more vacuum changed barriers by a mean of 0.01 eV (2% of their mean size) and at most 0.03 eV, and adsorption energies by a mean of 0.04 eV (1% or less of their mean size) and at most 0.14 eV. In 1 case the larger cell gave no barrier. In one more the two cells' lowest sites were unlike structures, 2.8 eV apart.", "In 11 random cases on flat metals, a wider cell changed barriers by a mean of 0.01 eV (3% of their mean size) and at most 0.07 eV, and adsorption energies by a mean of 0.04 eV (1% of their mean size) and at most 0.11 eV. In one more the two cells' lowest sites were unlike structures, 1.1 eV apart."], "meanings": "An adsorption energy is from the clean slab and the free atom, and is negative where the atom binds. A barrier for hopping is the highest saddle on the lowest route that was found from the adatom's lowest site to a copy of it, less that site's energy. A structure counts as rearranged, and not as a site, if an atom of the slab has left its place, or if the adatom lies over 2 Å below where it would touch the slab from above (by covalent radii).", "energies_eV": {"barrier for hopping, in the easiest direction": {"r²SCAN+rVV10": 1.034, "PBEsol": 1.007, "RPBE": 0.81}, "adsorption energy": {"r²SCAN+rVV10": -5.458, "PBEsol": -5.366, "RPBE": -4.354}}, "not_found": ["The barrier for exchange with a surface atom isn't given in r²SCAN+rVV10, PBEsol and RPBE, as r²SCAN+rVV10's lowest route ends halfway, with the two atoms sharing one place, and the rest of the way may be far higher. That route's top lies 0.61, 0.70 and 0.48 eV above the site.", "The energy after an exchange from the adatom's lowest site isn't given in r²SCAN+rVV10, as that exchange was followed only halfway."], "agreement_between_methods": ["The barrier for hopping spans 0.224 eV among these 3 methods, or 24% of their mean size.", "The adsorption energy spans 1.104 eV among these 3 methods, or 22% of their mean size.", "They agree on the sign of each energy that more than one of them gives."], "rates_per_second": {"about": "At 25, 100, 250 and 400 °C, for crossing one copy of that saddle from the site that its barrier counts from, by transition-state theory with no tunnelling or recrossing. Every method takes r²SCAN+rVV10's prefactors, which treat the adatom alone, on a held slab, as a quantum harmonic oscillator. The prefactors haven't been checked against measurements, and an error of 0.1 eV in a barrier changes a rate 49-fold at 25 °C and 5.6-fold at 400 °C.", "hopping, in the easiest direction": {"prefactor": "6.6e12, 6.5e12, 6.4e12, 6.4e12 (from vibrations of 5.3, 5.3 and 5.4 THz at the site, and 4.3 and 5.6 THz across the saddle)", "r²SCAN+rVV10": "2.2e-5, 7.0e-2, 7.0e2, 1.2e5", "PBEsol": "6.3e-5, 1.6e-1, 1.3e3, 1.8e5", "RPBE": "1.3e-1, 7.5e1, 1.0e5, 5.5e6", "fastest_over_slowest": "6.1e3, 1.1e3, 1.4e2, 48"}}, "routes_in_r²SCAN+rVV10": {"barrier for hopping, in the easiest direction": "Routes of this height span the whole plane. On the corrected potential one of them has 1 move, of 2.8 Å, and advances by (-2.8, 0.0) Å."}, "sites_and_saddles_in_r²SCAN+rVV10": {"lowest site": {"place": "a fourfold hollow", "nearest_neighbours_A": "4 Pt at 2.45", "height_over_the_clean_slab's_outermost_atom_A": 1.41, "most_displaced_atom_of_the_slab": "Pt, by 0.16 Å", "adatom's_Bader_charge_e": 0.72, "adatom's_Hirshfeld_moment_muB": 0.0, "change_in_the_work_function_eV": -0.25, "atoms_around_the_adatom_A": "Ga 0.00 0.00 0.00; Pt 1.47 -1.47 -1.30; Pt -1.47 -1.47 -1.30; Pt 1.47 1.47 -1.30; Pt -1.47 1.47 -1.30; Pt 0.00 0.00 -3.25"}, "saddle of the hop": {"energy_over_the_lowest_site_eV": 1.034, "place": "a bridge", "nearest_neighbours_A": "2 Pt at 2.40", "height_over_the_clean_slab's_outermost_atom_A": 1.98, "most_displaced_atom_of_the_slab": "Pt, by 0.13 Å", "adatom's_Bader_charge_e": 0.62, "adatom's_Hirshfeld_moment_muB": 0.0, "change_in_the_work_function_eV": -0.36, "adatom's_rough_share_of_the_motion_along_the_path": 0.96, "atoms_around_the_adatom_A": "Ga 0.00 0.00 0.00; Pt 0.00 -1.48 -1.89; Pt 0.00 1.48 -1.89; Pt 2.78 -1.39 -1.97; Pt 2.78 1.39 -1.97; Pt -2.78 1.39 -1.97; Pt -2.78 -1.39 -1.97; Pt 1.37 0.00 -3.86; Pt -1.37 0.00 -3.87"}, "saddle of the exchange, whose barrier isn't given": {"energy_over_the_lowest_site_eV": 0.609, "nearest_neighbours_A": "1 Pt at 2.41, 2 Pt at 2.42, 1 Pt at 2.67, 1 Pt at 2.83", "height_over_the_clean_slab's_outermost_atom_A": 0.98, "most_displaced_atom_of_the_slab": "Pt, by 1.46 Å, with its neighbours 1 Ga at 2.41, 2 Pt at 2.53, 1 Pt at 2.94, 1 Pt at 2.98 Å", "adatom's_Bader_charge_e": 0.78, "adatom's_Hirshfeld_moment_muB": 0.0, "change_in_the_work_function_eV": -0.13, "adatom's_rough_share_of_the_motion_along_the_path": 0.35, "atoms_around_the_adatom_A": "Ga 0.00 0.00 0.00; Pt -1.70 -1.70 0.03; Pt 1.96 -1.08 -0.92; Pt -1.08 1.96 -0.92; Pt 1.78 1.78 -0.90; Pt 0.37 0.37 -2.78; Pt 0.42 -2.33 -2.81; Pt -2.33 0.42 -2.81; Pt -3.88 -0.87 -0.95; Pt -0.87 -3.88 -0.95"}, "halfway structure of the exchange": {"energy_over_the_lowest_site_eV": 0.579, "nearest_neighbours_A": "1 Pt at 2.39, 2 Pt at 2.45, 1 Pt at 2.76", "height_over_the_clean_slab's_outermost_atom_A": 0.79, "most_displaced_atom_of_the_slab": "Pt, by 1.91 Å, with its neighbours 1 Ga at 2.39, 2 Pt at 2.52, 1 Pt at 2.85 Å", "adatom's_Bader_charge_e": 0.84, "adatom's_Hirshfeld_moment_muB": 0.0, "change_in_the_work_function_eV": -0.16, "atoms_around_the_adatom_A": "Ga 0.00 0.00 0.00; Pt -1.65 -1.65 0.53; Pt -0.72 2.22 -0.76; Pt 2.22 -0.72 -0.76; Pt 0.66 0.66 -2.60; Pt 2.09 2.09 -0.76; Pt 0.69 -2.04 -2.61; Pt -2.04 0.69 -2.61; Pt -3.56 -0.62 -0.76; Pt -0.62 -3.56 -0.76; Pt -2.02 -2.02 -2.63; Pt 2.14 -3.48 -0.78; Pt -3.48 2.14 -0.78"}}, "clean_surface": {"work_function_eV": {"r²SCAN+rVV10": 5.83, "PBEsol": 5.8, "RPBE": 5.51}, "top_layer's_d_band_centre_from_the_Fermi_level_eV": {"r²SCAN+rVV10": {"Pt": -2.22}}}, "free_atom": {"moment_muB": {"r²SCAN+rVV10": 1.0, "PBEsol": 1.0, "RPBE": 1.0}}, "run_times": ["r²SCAN+rVV10 relaxation of a bulk metal in the DFT code (1 atoms): 10 s on 8 vCPUs (AMD EPYC).", "r²SCAN+rVV10 relaxation of a clean slab (80 atoms): 942 s on 16 vCPUs (AMD EPYC).", "search for sites and paths on the learned potential PET-MAD-S v1.6.0 (81 atoms): 113 s on 8 vCPUs (Intel Xeon).", "r²SCAN+rVV10 single points that steer the search in the DFT code, 3 runs (81 atoms): 12 to 25 s each on one H100.", "search for sites and paths on the learned potential PET-MAD-S v1.6.0, corrected to the DFT points so far, 3 runs (81 atoms): 182 to 260 s each on 8 vCPUs (AMD EPYC, Intel Xeon).", "r²SCAN+rVV10 points that settle a minimum, and its search for lower states, in the DFT code, 2 runs (81 atoms): 54 to 66 s each on one H100.", "r²SCAN+rVV10 points that settle a saddle, and its search for lower states, in the DFT code, 2 runs (81 atoms): 63 to 65 s each on one H100.", "r²SCAN+rVV10 single point of a clean slab, with the search for lower states, in the DFT code (80 atoms): 872 s on 16 vCPUs (AMD EPYC).", "r²SCAN+rVV10 states of a free atom in the DFT code (1 atoms): 394 s on 8 vCPUs (Intel Xeon).", "r²SCAN+rVV10 single points for the adatom's vibrations in the DFT code, 2 runs (81 atoms): 28 to 29 s each on one H100.", "PBEsol relaxation of a bulk metal in the DFT code (1 atoms): 7 s on 8 vCPUs (AMD EPYC).", "PBEsol relaxation of a clean slab, 2 runs (80 atoms): 21 to 359 s each on 16 vCPUs (AMD EPYC).", "PBEsol single point of a clean slab, with the search for lower states, in the DFT code (80 atoms): 288 s on 16 vCPUs (AMD EPYC).", "PBEsol states of a free atom in the DFT code (1 atoms): 41 s on 8 vCPUs (AMD EPYC).", "PBEsol points that settle a minimum, and its search for lower states, in the DFT code (81 atoms): 39 s on one H100.", "PBEsol points that settle a saddle, and its search for lower states, in the DFT code, 2 runs (81 atoms): 31 to 35 s each on one H100.", "RPBE relaxation of a bulk metal in the DFT code (1 atoms): 8 s on 8 vCPUs (AMD EPYC).", "RPBE relaxation of a clean slab, 2 runs (80 atoms): 20 to 306 s each on 16 vCPUs (AMD EPYC).", "RPBE single point of a clean slab, with the search for lower states, in the DFT code (80 atoms): 298 s on 16 vCPUs (AMD EPYC).", "RPBE states of a free atom in the DFT code (1 atoms): 42 s on 8 vCPUs (AMD EPYC).", "RPBE points that settle a minimum, and its search for lower states, in the DFT code (81 atoms): 32 s on one H100.", "RPBE points that settle a saddle, and its search for lower states, in the DFT code, 2 runs (81 atoms): 38 to 39 s each on one H100."]}